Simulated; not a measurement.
{"formula": "LaN", "space_group": "Fm-3m", "property": "relaxed structure and ground state", "method": {"name": "BEEF-vdW", "program": "VASP 6.6.1", "in_general": "The crystal is relaxed with density functional theory in VASP, a plane-wave PAW code, using BEEF-vdW, a nonlocal van der Waals functional that was trained on molecules, solids and surfaces, with spin. DFT starts from a learned potential's guess (PET-MAD or PET-OMat) where that lies near the starting structure, and from the starting structure too where the guess goes far. A few collinear magnetic orders are tried wherever a moment survives, and the relaxation keeps the starting symmetry unless such an order lowers it. All this is at 0 K, for perfectly ordered crystals, without zero-point energy, spin–orbit coupling or a Hubbard U. VASP gives the energies, forces and stresses, and our own optimiser moves the atoms and the cell, with the stress corrected for the finite cutoff."}, "structure": {"cell": {"a": 5.327}, "sites": [["La", "4a", 0, 0, 0], ["N", "4b", 0.5, 0.5, 0.5]], "relaxed_in": "BEEF-vdW", "starting_structure": "a measured one from the Crystallography Open Database", "before_relaxation": {"space_group": "Fm-3m", "cell": {"a": 5.29}, "sites": [["La", "4a", 0, 0, 0], ["N", "4b", 0.5, 0.5, 0.5]]}}, "values": {"volume_Å3_per_atom": 18.89, "density_g_per_cm3": 6.72, "formation_energy_eV_per_atom": -1.293, "band_gap_eV": 0.11, "least_direct_gap_eV": 0.11, "magnetic_order": "none"}, "measured": ["Measured at an unlisted temperature: a = 5.290 Å (Monatshefte für Chemie 111, 1185, 1980; COD 1537959). The relaxed volume is 2.1% larger."], "notes_on_the_results": {"notes": ["Relaxed LaN: space group Fm-3m, 2 atoms in the primitive cell, 18.89 Å³ per atom, 6.72 g/cm³", "Neighbours: La has 6 N at 2.66 Å and 12 La at 3.77 Å [LaN₆ octahedron]. N has 6 La at 2.66 Å.", "Formation energy: −1.293 eV per atom, from double hcp La (space group P6_3/mmc) and N₂ molecules.", "Magnetism: no moments survive from a start with parallel spins.", "Band gap (BEEF-vdW): 0.11 eV, direct, at X."]}, "run_times": {"this_calculation": ["VASP, BEEF-vdW single point, 3 runs (2 atoms): from 11 s (8×8×8 k-mesh) to 17 s (5×5×5 k-mesh, spin-polarised, light settings) on 16 vCPUs, summing to 43 s.", "The learned potential PET-OMat, finite-difference Hessian to precondition DFT's relaxation (2 atoms): 9 s on 4 vCPUs (Intel Xeon).", "VASP, BEEF-vdW relaxation (2 atoms, 6×6×6 k-mesh, 3 steps): 31 s on 16 vCPUs (AMD EPYC).", "VASP, BEEF-vdW single point with band energies (2 atoms, 8×8×8 k-mesh, bands at 111 k-points): 22 s on 16 vCPUs (Intel Xeon).", "Together these used 26 vCPU-minutes."]}}